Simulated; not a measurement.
{"formula": "ScHf4NbSi4", "space_group": "P4/m", "property": "Bader charges", "method": {"name": "r²SCAN, with Bader's analysis of the density", "program": "our DFT code", "known_error": "In our tests on over 100 crystals, our DFT code's and VASP's mean charges of an element differed by 0.01 e in the median, and by about 0.3 e at most, in perchlorates, where our DFT code's match a calculation with all the electrons."}, "notes": ["A Bader charge is not an oxidation state: in a salt it's usually smaller, and in an alloy it also counts how the atoms share the space.", "Our own script averages the atoms' charges, and gives any maximum of the density on a bond between two like atoms of a non-metal or metalloid to those atoms.", "Electrons between the atoms, as in an electride, count as an atom's unless the density has a maximum there.", "The values leave out spin–orbit coupling."], "caution": "The crystal's structure or ground state is in some doubt; see the notes after the results.", "structure": {"cell": {"a": 6.917, "c": 3.702}, "sites": [["Sc", "1a", 0, 0, 0], ["Hf", "4k", 0.182, 0.3343, 0.5], ["Nb", "1c", 0.5, 0.5, 0], ["Si", "4j", 0.1241, 0.6241, 0]], "relaxed_in": "r²SCAN", "starting_structure": "a calculated one, made by putting other elements into a structure from the Materials Project or the Crystallography Open Database and relaxing it with the learned potential PET-OMat"}, "values": {"mean_charges_e": {"Sc": 1.38, "Hf": 1.23, "Nb": 0.33, "Si": -1.66}, "mean_basin_volumes_Å3": {"Sc": 11.6, "Hf": 15.8, "Nb": 18.2, "Si": 21.1}}, "ground_state": {"method": "r²SCAN", "program": "our DFT code", "energy_above_hull_meV_per_atom": 30, "magnetic_order": "ferromagnetic"}, "notes_on_the_results": {"notes": ["The remaining notes are on the crystal's structure and ground state.", "DFT often gives a metal weak moments that the real one lacks, so this one's may not be real."]}, "run_times": {"this_property": ["Our DFT code, r²SCAN single point with Bader charges (10 atoms, 450 k-points, spin-polarised): 35 s on 16 vCPUs (AMD EPYC)."]}}